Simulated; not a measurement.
{"formula": "K2BiF5", "space_group": "Pnma", "property": "large polarons", "method": {"name": "r²SCAN, by Fröhlich's model and Feynman's solution of it, from the band masses, the Born charges and the vibrations at Γ", "program": "dft", "known_error": "In our tests on six simple semiconductors and halides, the electrons' coupling lay within 20% of the value that follows from measurements in five (listed by Devreese, arXiv:cond-mat/0004497) and was half of it in CuCl (whose measured phonon we took from memory), and holes, edges of d or f bands and compounds of Pb, Bi or Po weren't tested."}, "notes": ["Spin–orbit coupling is left out. Where an edge is made of the levels of Bi, other than s levels, it can change that carrier's mass severalfold, and the other values change with the mass.", "Masses are in electron masses, at the polar phonons' energy from each band edge, and α is the Fröhlich coupling. The model leaves out short-range forces, which can trap a carrier whatever its α.", "The remaining notes are on the crystal's structure and ground state.", "Without spin–orbit coupling, the gap in r²SCAN of a compound of Pb, Bi or Po can be far wider than the real one, as it is in PbTe and Bi₂Te₃.", "With spin–orbit coupling a gap in r²SCAN is usually too narrow, so it needn't be nearer the real one than the gap without."], "caution": "The crystal's structure or ground state is in some doubt; see the notes after the results.", "structure": {"cell": {"a": 11.195, "b": 7.514, "c": 6.617}, "sites": [["K", "8d", 0.1689, 0.0022, 0.0078], ["Bi", "4c", 0.044, 0.25, 0.5682], ["F", "4c", 0.1713, 0.25, 0.3143], ["F", "4c", 0.2189, 0.25, 0.7256], ["F", "4c", 0.4933, 0.25, 0.5967], ["F", "8d", 0.0951, 0.5414, 0.6176]], "relaxed_in": "r²SCAN", "starting_structure": "a calculated one from the Materials Project"}, "values": {"electron_frohlich_coupling": 6.1, "electron_polaron_binding_meV": null, "electron_polaron_mass_m_e": null, "hole_frohlich_coupling": 14.0, "hole_polaron_binding_meV": null, "hole_polaron_mass_m_e": null, "mean_longitudinal_polar_phonon_meV": 43}, "ground_state": {"method": "r²SCAN", "program": "dft", "energy_above_hull_meV_per_atom": 0, "magnetic_order": "none"}, "notes_on_the_results": {"notes": ["ε∞ is 2.34 and ε₀ is 9.09, and 1/ε∞ − 1/ε₀, as a mean over directions, is 0.313. The longitudinal polar modes that screen most lie between 26 and 50 meV.", "Electrons, at Γ: the conductivity mass is 1.1, and α uses ⟨√m⟩² = 1.2. Summed over the polar modes, α is 6.10, and with a mean phonon of 43 meV the length √(ħ/2mω) is 8.7 Å. The polaron is bound by 294 meV, and its mass is 8.9. The polaron's binding and mass count as no value, since so strongly coupled a carrier may well trap itself and hop, which a large polaron's model doesn't describe.", "Holes, at Γ: the conductivity mass is 6.6, and α uses ⟨√m⟩² = 6.2. Summed over the polar modes, α is 13.95, and with a mean phonon of 43 meV the length √(ħ/2mω) is 3.8 Å. The polaron is bound by 1000 meV, and its mass is 4800. With the band's anisotropy, the coupling adds to the polaron's mass, to first order, as α = 17.00 would in a round band. By direction and band, the masses run from about 2.5 to 13 or more, so one mass stands for them only roughly. The polaron's binding and mass count as no value, since so strongly coupled a carrier may well trap itself and hop, which a large polaron's model doesn't describe.", "Each band within 0.12 eV of an edge is calculated out to 0.4 Å⁻¹ from it, and interpolated smoothly between the calculated directions. The conductivity mass is from the carriers' mean squared speed in those bands, by Boltzmann's weights. Their kT is set to two fifths of the phonons' energy, so that a parabolic band's current would be carried at that energy.", "For the coupling and the range of masses, a band is taken as a parabola in each direction, which understates α and the polaron's mass where it flattens further out. Where it doesn't reach the phonons' energy, the parabola is fitted where it comes nearest to that, and is rough. In the coupling, a split-off band counts by its Boltzmann factor at 300 K, or is left out if it's over 0.04 eV away and flat in some direction. A polaron's mass is the conductivity mass times the factor that Feynman's whole solution gives for the ellipsoid that best fits its band.", "The remaining notes are on the crystal's structure and ground state.", "Learned potentials relaxed some other structures of this formula and put them higher, and DFT didn't calculate them, so one may still be lower.", "The ground state's band edges weren't searched for again with spin–orbit coupling, so its gap with that may be too wide."]}, "run_times": {"this_property": ["r²SCAN DFPT Γ-point phonons, permittivity and Born charges with their ground state (32 atoms, 18 k-points, further k-points of its own for the field's response): 45 s on 16 vCPUs (AMD EPYC).", "r²SCAN single point with band energies (32 atoms, 18 k-points, bands at 56 k-points): 26 s on 16 vCPUs (Intel Xeon).", "Together these used 19 vCPU-minutes."]}}